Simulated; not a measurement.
{"material": "bilayer ScPS₄", "family": "van der Waals bilayers", "design": {"layer": "ScPS4"}, "joint": "bilayer ScPS₄", "method": "Two layers in vacuum, at 0 K, with their atoms and lattice relaxed in r²SCAN+rVV10 (PAW, 500 eV, and 700 eV for the lattice). They are also pressed up to 1.2 Å closer and relaxed again, and the lower minimum is kept. Stiffnesses are those between the layers' centres of mass, with each plane of atoms free to move as a whole, and that for shear is the mean of two directions. The parted layers keep the joint's lattice. Where a crystal has two unlike gaps that alternate, only one is calculated. Band gaps are found on a k-mesh, where any spin–orbit shift is r²SCAN's, and any shift to HSE06 is interpolated from a mesh that may be coarser. Energies and forces have no spin–orbit coupling or dipole correction. No other stacking, magnetic order or charge-density wave is sought.", "check_against_measurements": {"summary": "Against the shear modes of few-layer graphene, hBN and 18 stacks of chalcogenides, measured by Raman scattering or pump and probe, the mean shear stiffness was 38% off in a change between two of them, and it met the check's bar only without Bi₂Te₃ (Zhao et al., 2014), which had been set aside beforehand. It was too low in every case, and by 26 to 62% in the tellurides, among them MnBi₂Te₄ (Bartram et al., 2022), the only magnet or ternary, and one crystal's softer direction was threefold off (Froehlicher et al., 2017). Against breathing modes the normal stiffness was too low in 17 of 20 crystals, and most of its error is from Bi₂Te₃ and MnBi₂Te₄, whose measurements others contradict. The gap was 0.15 Å wider on average than 26 bulk crystals' (Crystallography Open Database), or 0.08 Å without the four whose outermost atoms are pnictogens. The work of separation missed its bar, and at 0.19 J/m² off in a change did no better than predicting none.", "properties": {"shear stiffness": {"bar": "met", "least_change_taken_as_resolved": "40%"}, "normal stiffness": {"bar": "missed, with an error in a change of 76% on all 20 crystals, against a bar of 28%, and 104% for predicting no change", "least_change_taken_as_resolved": "80%"}, "gap between the layers": {"bar": "missed, with an error in a change of 0.33 Å, against a bar of 0.15, and 0.64 for predicting no change", "least_change_taken_as_resolved": "0.35 Å"}}, "failed": {"work of separation": "an error in a change of 0.19 J/m², against a bar of 0.10 and 0.19 for predicting no change"}}, "start": "The layers began as they lie in a library's structure of the crystal, which a learned potential had relaxed. Their gap began at 2.26 Å. Once relaxed, they were pressed 1.2 Å closer and relaxed again, which led to the same energy, within 0.002 J/m².", "spins": "The calculation has no spin polarisation.", "k_mesh": [11, 9], "values": {"normal_stiffness_GPa_per_nm": 42.0, "breathing_mode_per_cm": 37.2, "breathing_mode_share_of_rigid_motion": 0.98, "shear_stiffness_GPa_per_nm": 13.4, "shear_modes_per_cm": [18.1, 23.2], "gap_between_outermost_nuclei_angstrom": 1.788, "nearest_atoms": "S–S", "nearest_distance_angstrom": 3.53, "work_of_separation_J_per_m2": 0.231, "rigid_pull_angstrom_and_J_per_m2": [[-0.3625, 0.0439], [-0.1825, 0.0092], [-0.0025, 0.0], [0.1775, 0.006], [0.3575, 0.0204], [0.5375, 0.0387], [0.7175, 0.0582], [0.8975, 0.0773], [1.0775, 0.0953]], "one_layer_as_it_lies_in_the_joint": {"method": "HSE06 plus r²SCAN's spin–orbit shift", "band_gap_eV": 3.0}, "bilayer": {"method": "HSE06 plus r²SCAN's spin–orbit shift", "band_gap_eV": 2.9}}, "structure_before_relaxing": {"lattice_angstrom": [[6.3168, 0.0, 0.0], [-5.3051, 6.5298, 0.0], [0.0, 0.0, 25.92]], "symbols": ["Sc", "Sc", "S", "S", "P", "P", "S", "S", "S", "S", "S", "S", "Sc", "Sc", "S", "S", "P", "P", "S", "S", "S", "S", "S", "S"], "positions_angstrom": [[1.812, 4.141, 9.005], [-1.19, 1.574, 9.848], [-3.012, 4.75, 7.022], [2.676, 1.542, 8.722], [-1.395, 4.467, 8.198], [2.017, 1.248, 10.655], [0.848, 2.894, 11.137], [-2.054, 4.173, 10.132], [-4.723, 6.305, 10.788], [0.04, 5.94, 8.066], [-0.226, 2.821, 7.716], [3.634, 0.965, 11.831], [1.617, 3.734, 16.072], [4.932, 1.167, 16.915], [-3.206, 4.343, 14.089], [2.481, 1.134, 15.788], [-1.589, 4.06, 15.265], [1.822, 0.84, 17.722], [0.654, 2.487, 18.204], [-2.249, 3.766, 17.198], [1.399, 5.897, 17.854], [-0.155, 5.533, 15.132], [-0.421, 2.414, 14.783], [3.439, 0.558, 18.898]], "layer": [0, 0, 0, 0, 0, 0, 0, 0, 0, 0, 0, 0, 1, 1, 1, 1, 1, 1, 1, 1, 1, 1, 1, 1]}, "structure": {"lattice_angstrom": [[6.1888, -0.031, 0.0], [-5.2293, 6.4111, 0.0], [0.0, 0.0, 25.92]], "symbols": ["Sc", "Sc", "S", "S", "P", "P", "S", "S", "S", "S", "S", "S", "Sc", "Sc", "S", "S", "P", "P", "S", "S", "S", "S", "S", "S"], "positions_angstrom": [[1.74, 4.123, 9.191], [-1.196, 1.561, 10.043], [-2.994, 4.667, 7.163], [2.568, 1.48, 8.962], [-1.388, 4.436, 8.339], [1.931, 1.238, 10.9], [0.776, 2.895, 11.32], [-2.027, 4.192, 10.28], [-4.721, 6.185, 11.078], [0.026, 5.915, 8.183], [-0.222, 2.798, 7.895], [3.541, 0.979, 12.067], [1.589, 3.627, 15.879], [4.842, 1.034, 16.732], [-3.148, 4.209, 13.855], [2.42, 0.996, 15.643], [-1.538, 3.95, 15.022], [1.781, 0.752, 17.583], [0.615, 2.39, 18.028], [-2.175, 3.708, 16.961], [1.327, 5.653, 17.74], [-0.115, 5.414, 14.844], [-0.383, 2.293, 14.603], [3.387, 0.521, 18.76]], "layer": [0, 0, 0, 0, 0, 0, 0, 0, 0, 0, 0, 0, 1, 1, 1, 1, 1, 1, 1, 1, 1, 1, 1, 1]}, "run_times": ["r²SCAN+rVV10 relaxation of the lattice in the DFT code, 2 runs (24 atoms): 532 to 636 s each on 16 vCPUs (AMD EPYC).", "r²SCAN+rVV10 relaxation, 3 runs (12 to 24 atoms): 37 to 249 s each on 16 vCPUs (AMD EPYC, Intel Xeon).", "r²SCAN+rVV10 single points, 19 runs (24 atoms): 116 to 724 s each on 16 vCPUs (AMD EPYC, Intel Xeon).", "r²SCAN+rVV10 band edges, 4 runs (12 to 24 atoms): 23 to 69 s each on 16 vCPUs (AMD EPYC).", "r²SCAN spin–orbit band edges (12 atoms): 144 s on 16 vCPUs (AMD EPYC).", "HSE06 band edges, 2 runs (12 to 24 atoms): 133 to 664 s each on 16 vCPUs (AMD EPYC).", "r²SCAN spin–orbit band edges (24 atoms): 171 s on 60 vCPUs (AMD EPYC)."]}